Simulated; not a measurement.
{"material": "LaRu₂ on In₂AsP(110)", "family": "metallic compounds on III–V and II–VI semiconductors", "design": {"semiconductor": "In2AsP", "face": "(110)", "contact": "LaRu2"}, "name": "LaRu₂ on In₂AsP(110)", "semiconductor": "In2AsP", "semiconductor_face": "(110)", "contact": "LaRu2", "contact_structure": "relaxed from COD 1523459", "contact_space_group": "Fd-3m", "spin": "none, so any magnetic order is left out", "terminating_element": null, "segregated_element": null, "method": "Periodic cells of alternating semiconductor and contact, each with two interfaces and its own orientation of the contact, which takes the strain. The learned potential PET-MAD chose each cell's endings and arrangement. Our DFT code then relaxed all but the semiconductor's middle in r²SCAN (PAW, 480 eV). A barrier joins r²SCAN's Fermi level to the bulk's HSE06 band edges through the electrostatic potential in that middle, with spin–orbit coupling in the valence edge. It and the interface energy are means of the cell's two interfaces. The interface energy is against the bulk semiconductor and the strained contact, whose strain energy is the learned potential's, at the chemical potentials given, which are in the middle of any range that is left free, and against the pure element for any added atoms. That with no reservoir has each cell at the potentials that favour it least, of those that the two crystals allow with the difference between the two mixed elements held as given. A relaxation has settled once its forces are under 0.12 eV/Å and the next step promises under 0.03 eV, or once they are under 0.35 eV/Å and two steps have gained under 0.03 eV.", "check_against_measurements": {"summary": "This method failed its comparison with measurements on such contacts. Against 47 published barriers of cleanly laid contacts on III–V crystals, nearly all pure metals and two on an antimony-covered face, it was 0.30 eV off (root mean square), and 0.19 eV too low on average. The difference between two contacts on one crystal was 0.22 eV off, which is worse than the 0.17 eV of predicting none, though the difference between two semiconductors under one metal did beat that. These compounds, the ordered alloys and interface energies are unchecked. So these values are this method's, and aren't known to be a real contact's.", "properties": {}}, "notes": ["arsenic's chemical potential is against its layers as r²SCAN relaxed them, which lie much further apart than in grey arsenic", "every interface is clean and at 0 K; the search lets the outer 3 to 4 Å of each crystal mix, which for a reactive metal can take up most or all of the contact, as that may be only 11 Å thick", "the search is short and can miss the lowest arrangement, and the barriers have no image lowering or band bending", "the k-mesh is shifted to leave out the zone's centre, so states at a band's very edge aren't sampled; a negative barrier means that the Fermi level lies in the band, and its size is rough", "VASP supplied the band edges' small steps from the k-mesh to the true extrema, and the spin–orbit shift", "the two mixed elements' chemical potentials differ as the energies of formation of InAs and InP do, or as nearly as the contact allows", "In₂AsP is an ordered crystal, which stands for the alloy with equal parts"], "caution": "Some of these results are doubtful; see the notes after them.", "electron_barrier_eV": -0.29, "hole_barrier_eV": 1.04, "hse06_band_gap_eV": 0.75, "interface_energy_J_per_m2": -1.12, "interface_energy_with_no_reservoir_J_per_m2": -0.91, "values_are": "means over the cells", "cells_without_a_result": 0, "barrier_standard_error_eV": 0.14, "barrier_standard_error_is": "from the 0.14 eV by which such a contact's cells usually scatter", "chemical_potentials_against_the_elements_eV": {"In": -0.37, "As": -0.39, "P": -0.37, "La": -0.15, "Ru": -0.08}, "cells": [{"contact_face": "(110)", "contact_strains_percent": [-4.1, -4.2], "area_angstrom2": 76.5, "formula": "As18In35La23P20Ru35", "electron_barrier_eV": -0.29, "hole_barrier_eV": 1.04, "interface_energy_J_per_m2": -1.12, "depth_of_the_deepest_atom_whose_bonding_differs_from_the_bulks_angstrom": 4.1, "k_mesh": [4, 4, 1], "largest_force_eV_per_angstrom": 0.109, "relaxation_settled": true, "thickest_mixed_layer_angstrom": 2.9, "contact_atoms": 58, "contact_atoms_over_3.6_angstrom_from_the_semiconductors": 32, "structure_from_the_learned_potential": {"lattice_angstrom": [[4.248, 6.001, 0.0], [-8.496, 6.001, 0.0], [-4.026, -0.038, 39.833]], "species": ["La", "La", "Ru", "Ru", "La", "La", "Ru", "Ru", "Ru", "Ru", "Ru", "Ru", "Ru", "La", "Ru", "Ru", "La", "Ru", "La", "La", "P", "P", "In", "In", "La", "In", "La", "As", "As", "In", "As", "In", "P", "P", "In", "In", "P", "In", "As", "As", "As", "In", "In", "In", "In", "P", "In", "P", "In", "P", "As", "As", "As", "In", "In", "In", "In", "P", "In", "P", "In", "P", "As", "As", "As", "In", "In", "In", "In", "P", "In", "P", "In", "P", "In", "In", "As", "As", "In", "As", "In", "P", "P", "In", "In", "P", "In", "As", "In", "As", "In", "As", "La", "P", "P", "Ru", "La", "Ru", "La", "La", "Ru", "La", "P", "Ru", "Ru", "Ru", "Ru", "Ru", "Ru", "La", "La", "Ru", "Ru", "La", "La", "Ru", "Ru", "Ru", "Ru", "Ru", "Ru", "La", "La", "La", "La", "Ru", "Ru", "Ru", "Ru", "Ru", "Ru"], "cartesian_positions_angstrom": [[-0.326, 0.625, -16.602], [-3.444, 9.507, -16.69], [0.203, 3.627, -16.382], [-6.108, 8.102, -16.572], [-4.526, 3.674, -16.301], [0.742, 6.666, -16.177], [-4.041, 6.626, -16.353], [-1.902, 5.098, -16.167], [2.334, 4.368, -15.146], [-6.218, 5.808, -15.102], [-1.971, 7.264, -14.899], [-1.853, 2.946, -14.845], [-4.169, 11.054, -13.92], [0.768, 1.983, -13.77], [0.221, 8.195, -13.455], [-2.019, 9.663, -13.654], [-4.535, 8.238, -13.6], [2.426, 6.5, -13.297], [-0.211, 5.153, -13.222], [-3.792, 4.976, -12.987], [-1.856, 7.519, -12.523], [-1.889, 2.66, -12.462], [-6.904, 5.405, -11.646], [2.44, 4.502, -11.44], [0.324, 7.697, -10.507], [-5.346, 7.595, -10.32], [-0.135, 1.87, -10.126], [0.145, 4.816, -9.744], [-4.79, 4.546, -9.764], [-2.745, 8.592, -9.658], [-4.256, 10.812, -9.499], [-2.298, 4.292, -8.961], [-2.089, 1.72, -7.639], [-6.396, 7.674, -7.633], [-4.39, 6.034, -7.409], [0.105, 6.098, -7.357], [-2.132, 7.447, -7.392], [0.046, 0.166, -7.246], [-4.248, 4.501, -5.309], [-4.248, 10.502, -5.309], [0.0, 4.501, -5.309], [-2.124, 8.954, -5.309], [-6.372, 8.954, -5.309], [-2.124, 2.953, -5.309], [-4.248, 6.048, -3.186], [-2.124, 7.501, -3.186], [0.0, 0.047, -3.186], [-6.372, 7.501, -3.186], [0.0, 6.048, -3.186], [-2.124, 1.5, -3.186], [-4.248, 4.501, -1.062], [-4.248, 10.502, -1.062], [0.0, 4.501, -1.062], [-2.124, 8.954, -1.062], [-6.372, 8.954, -1.062], [-2.124, 2.953, -1.062], [-4.248, 6.048, 1.062], [-2.124, 7.501, 1.062], [0.0, 0.047, 1.062], [-6.372, 7.501, 1.062], [0.0, 6.048, 1.062], [-2.124, 1.5, 1.062], [-4.248, 4.501, 3.186], [-4.248, 10.502, 3.186], [0.0, 4.501, 3.186], [-2.124, 8.954, 3.186], [-6.372, 8.954, 3.186], [-2.124, 2.953, 3.186], [-4.248, 6.048, 5.309], [-2.124, 7.501, 5.309], [0.0, 0.047, 5.309], [-6.372, 7.501, 5.309], [0.0, 6.048, 5.309], [-2.124, 1.5, 5.309], [-2.158, 3.017, 7.343], [-6.332, 8.97, 7.419], [-4.197, 10.49, 7.409], [-4.308, 4.488, 7.473], [-2.14, 8.875, 7.47], [0.0, 4.497, 7.47], [0.086, 0.203, 9.36], [-2.134, 1.479, 9.353], [-6.285, 7.619, 9.62], [0.018, 6.022, 9.597], [-4.367, 5.922, 9.652], [-2.209, 7.439, 9.724], [-6.099, 9.198, 11.707], [-4.243, 11.043, 11.62], [-2.059, 2.57, 11.603], [-4.348, 4.18, 11.843], [-2.53, 9.104, 11.85], [0.092, 4.491, 11.872], [-2.242, 6.048, 12.466], [-5.658, 7.473, 13.848], [2.314, 5.852, 14.084], [0.093, 5.347, 14.367], [-0.107, 2.386, 14.3], [-3.452, 7.963, 14.451], [0.563, 8.162, 14.508], [-3.38, 10.884, 14.546], [2.532, 3.622, 14.616], [-4.413, 5.15, 15.141], [-1.756, 6.595, 15.301], [-5.968, 7.251, 16.188], [-1.763, 4.386, 16.183], [-1.69, 8.726, 16.42], [2.619, 6.008, 16.33], [0.468, 0.505, 17.486], [-1.716, 2.208, 17.43], [1.003, 3.505, 17.351], [-4.321, 9.508, 17.554], [-6.02, 5.033, 17.811], [-3.832, 3.51, 17.776], [-0.02, 6.532, 17.7], [-3.312, 6.532, 17.947], [2.589, 5.763, 19.085], [-1.654, 8.813, 19.214], [-1.65, 4.309, 19.08], [-5.927, 7.315, 19.127], [-1.674, 6.577, 20.602], [2.61, 3.565, 20.367], [-3.29, 11.051, 20.612], [1.03, 8.095, 20.476], [-0.041, 2.035, 20.304], [-4.35, 5.082, 20.758], [0.442, 5.047, 20.408], [-3.82, 8.089, 20.727], [-1.68, 4.305, 21.951], [-5.9, 7.28, 22.023], [-1.682, 8.798, 22.082], [2.528, 5.821, 21.947]]}, "structure_relaxed_in_r2scan": {"lattice_angstrom": [[4.248, 6.001, 0.0], [-8.496, 6.001, 0.0], [-4.06, -0.145, 40.042]], "species": ["La", "La", "Ru", "Ru", "La", "La", "Ru", "Ru", "Ru", "Ru", "Ru", "Ru", "Ru", "La", "Ru", "Ru", "La", "Ru", "La", "La", "P", "P", "In", "In", "La", "In", "La", "As", "As", "In", "As", "In", "P", "P", "In", "In", "P", "In", "As", "As", "As", "In", "In", "In", "In", "P", "In", "P", "In", "P", "As", "As", "As", "In", "In", "In", "In", "P", "In", "P", "In", "P", "As", "As", "As", "In", "In", "In", "In", "P", "In", "P", "In", "P", "In", "In", "As", "As", "In", "As", "In", "P", "P", "In", "In", "P", "In", "As", "In", "As", "In", "As", "La", "P", "P", "Ru", "La", "Ru", "La", "La", "Ru", "La", "P", "Ru", "Ru", "Ru", "Ru", "Ru", "Ru", "La", "La", "Ru", "Ru", "La", "La", "Ru", "Ru", "Ru", "Ru", "Ru", "Ru", "La", "La", "La", "La", "Ru", "Ru", "Ru", "Ru", "Ru", "Ru"], "cartesian_positions_angstrom": [[-0.316, 0.812, -16.498], [-3.554, 9.656, -16.643], [0.194, 3.792, -16.398], [-6.194, 8.278, -16.461], [-4.589, 3.803, -16.398], [0.703, 6.825, -16.243], [-4.079, 6.712, -16.481], [-2.004, 5.285, -16.373], [2.312, 4.557, -15.062], [-6.265, 6.048, -15.072], [-2.023, 7.337, -14.859], [-1.776, 3.203, -14.821], [-4.178, 11.308, -13.724], [0.78, 2.174, -13.592], [0.185, 8.322, -13.373], [-2.088, 9.845, -13.701], [-4.556, 8.464, -13.507], [2.405, 6.765, -13.316], [-0.237, 5.358, -13.408], [-3.82, 5.172, -13.381], [-1.876, 7.742, -12.547], [-1.96, 2.941, -12.43], [-6.685, 5.459, -11.497], [2.401, 4.768, -11.426], [0.344, 7.823, -10.381], [-5.481, 7.913, -10.2], [-0.27, 1.889, -10.095], [0.249, 4.806, -9.605], [-4.572, 4.667, -9.746], [-2.754, 8.513, -9.725], [-4.207, 10.841, -9.52], [-2.12, 5.2, -10.586], [-2.111, 1.707, -7.585], [-6.392, 7.648, -7.573], [-4.348, 6.032, -7.446], [0.076, 6.136, -7.315], [-2.152, 7.456, -7.369], [-0.018, 0.178, -7.248], [-4.248, 4.501, -5.309], [-4.248, 10.502, -5.309], [0.0, 4.501, -5.309], [-2.124, 8.954, -5.309], [-6.372, 8.954, -5.309], [-2.124, 2.953, -5.309], [-4.248, 6.048, -3.186], [-2.124, 7.501, -3.186], [0.0, 0.047, -3.186], [-6.372, 7.501, -3.186], [0.0, 6.048, -3.186], [-2.124, 1.5, -3.186], [-4.248, 4.501, -1.062], [-4.248, 10.502, -1.062], [0.0, 4.501, -1.062], [-2.124, 8.954, -1.062], [-6.372, 8.954, -1.062], [-2.124, 2.953, -1.062], [-4.248, 6.048, 1.062], [-2.124, 7.501, 1.062], [0.0, 0.047, 1.062], [-6.372, 7.501, 1.062], [0.0, 6.048, 1.062], [-2.124, 1.5, 1.062], [-4.248, 4.501, 3.186], [-4.248, 10.502, 3.186], [0.0, 4.501, 3.186], [-2.124, 8.954, 3.186], [-6.372, 8.954, 3.186], [-2.124, 2.953, 3.186], [-4.248, 6.048, 5.309], [-2.124, 7.501, 5.309], [0.0, 0.047, 5.309], [-6.372, 7.501, 5.309], [0.0, 6.048, 5.309], [-2.124, 1.5, 5.309], [-2.146, 3.011, 7.373], [-6.34, 8.978, 7.424], [-4.196, 10.487, 7.398], [-4.3, 4.486, 7.447], [-2.132, 8.867, 7.501], [0.002, 4.515, 7.463], [0.07, 0.177, 9.385], [-2.113, 1.51, 9.396], [-6.298, 7.598, 9.576], [0.064, 6.014, 9.638], [-4.357, 5.915, 9.648], [-2.188, 7.446, 9.736], [-6.126, 9.145, 11.691], [-4.308, 11.026, 11.657], [-2.058, 2.567, 11.706], [-4.336, 4.236, 11.838], [-2.52, 9.167, 11.86], [0.108, 4.491, 11.921], [-2.228, 6.114, 12.451], [-5.594, 7.602, 13.832], [2.275, 5.922, 14.293], [0.044, 5.38, 14.378], [-0.036, 2.426, 14.37], [-3.374, 8.007, 14.414], [0.646, 8.241, 14.654], [-3.423, 10.96, 14.583], [2.638, 3.739, 14.791], [-4.466, 5.185, 15.128], [-1.748, 6.633, 15.325], [-5.951, 7.287, 16.177], [-1.74, 4.453, 16.208], [-1.681, 8.78, 16.407], [2.72, 6.147, 16.529], [0.58, 0.607, 17.564], [-1.73, 2.325, 17.577], [0.98, 3.622, 17.472], [-4.322, 9.556, 17.585], [-6.034, 5.045, 17.851], [-3.81, 3.62, 17.878], [-0.067, 6.688, 17.838], [-3.33, 6.568, 18.02], [2.507, 5.734, 19.176], [-1.678, 8.906, 19.295], [-1.604, 4.37, 19.227], [-5.944, 7.465, 19.176], [-1.631, 6.641, 20.84], [2.631, 3.645, 20.548], [-3.303, 11.151, 20.633], [0.978, 8.143, 20.703], [-0.064, 2.158, 20.483], [-4.323, 5.215, 20.831], [0.403, 5.162, 20.565], [-3.828, 8.257, 20.808], [-1.75, 4.423, 22.163], [-5.944, 7.354, 22.143], [-1.771, 8.89, 22.193], [2.543, 5.897, 22.088]]}}], "notes_on_the_results": {"notes": ["at electron barriers under 0.10 eV the Fermi level is inside r²SCAN's own conduction band, whose electrons may hold the barrier up", "in its cell the two crystals have mixed, so the interface isn't abrupt: the barrier there is that of the mixed layer found, and not of the contact's own crystal and face, and the interface energy includes the heat of that reaction, as far as this thin cell and short search let it go", "the search could add or remove atoms at the chemical potentials given, as if from a reservoir, and the interface energy includes what that gained; had the two crystals been their only source, with pure elements left over or the alloy's proportions shifted, the same cells would give −0.91 J/m², or less if those elements reacted in turn", "the learned potential has this contact's own cell up to 5% from r²SCAN's, so its choice of cells, and the strain energy that the interface energy rests on, are less sure"]}, "run_times": ["structure search with the learned potential PET-MAD (131 atoms): 927 s on 16 vCPUs (AMD EPYC).", "r²SCAN relaxation in our DFT code (131 atoms): 882 s on 16 vCPUs (Intel Xeon).", "r²SCAN single point in our DFT code (131 atoms): 1,501 s on 16 vCPUs (AMD EPYC)."]}